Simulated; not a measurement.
{"material": "amorphous Ta₂O₅", "defect": "W in place of Ta", "method": "These results are calculated by density functional theory, in the hybrid HSE06 unless a key names another functional. The film is modelled by 6 periodic cells, with no surface, which were chosen from 8 for a low energy and a wide gap. First the learned potential PET-MAD-S 1.6 quenched them from the melt at about 70 K/ps, with springs to keep hot anions from pairing. r²SCAN then aged each by keeping whichever of over 100 local disturbances lowered it, and r²SCAN+rVV10 relaxed it to zero stress. Plain r²SCAN then relaxed its atoms once more. Each site is a random Ta atom of a cell. The film only relaxes about the defect, and isn't melted or annealed with it, so an impurity that was there during growth may be bonded otherwise. Our plane-wave PAW DFT code relaxed each charge at fixed volume and spin, first in r²SCAN (500 eV) from distorted starts and from the neighbouring charges' structures, and then in HSE06 (450 eV) from the best of those, at Γ. Spin–orbit coupling and zero-point motion are left out. Charged cells have Kumagai and Oba's correction, and vertical levels that of Gake et al., both in our own code, with the film's dielectric constants from perturbation theory in r²SCAN, at Γ in one to three of its cells.", "known_error": "In our tests, mostly on vacancies, H and main-group guests in oxides and nitrides, a site's thermodynamic level in HSE06 moved by 0.05 eV in VASP at the same structures (root mean square), by 0.2 in a cell four times as large, and by 0.2 with 60% more starts, which moved a mean of six sites by 0.1. Most hardly moved, and a few by 1 eV or more. Those starts moved HSE06's vertical levels by 0.4 eV, and formation energies in both HSE06 and r²SCAN by 0.2, apart from two sites in Si₃N₄. Where we compared them, HSE06's gaps of such cells lay from about 1.5 eV under measured ones (SiO₂ and AlN) to about 1 over (Nb₂O₅), so whether a level near an edge is in a real film's gap isn't settled.", "check_against_measurements": "In HSE06, eleven vertical levels in amorphous oxides were 0.9 eV from measured absorption, photoemission and detrapping energies (root mean square), which misses our bar of 0.6, though an absorption also has the attraction that these leave out. The error in a change was 1.2 eV, against 2.1 for predicting none. HSE06's thermodynamic levels in two silicate glasses failed against redox potentials in melts: under 80% of pairs were in order, and changes were worse than predicting none. A melt compensates each charge and these cells don't, and the errors follow the defect's charge, by about 1 eV for each unit.", "definitions": "A level is the Fermi level at which two relaxed charges are equal in energy, whatever barrier lies between them. A vertical level keeps the atoms of its first charge, and has no attraction between electron and hole. Each method's edges are its own highest filled and lowest empty levels of the same cell with nothing added. They can be tail states, and they and the film's own traps can lie on the miscoordinated atoms that a fast quench leaves. U is the level at which a charge gains an electron less that at which it loses one. It is given only at sites where every carrier is on or beside the defect, and the spin on the W changes in both steps with no bond between anions made or broken, so its mean needn't be the difference of the mean levels. A carrier counts as spread if under about half of it lies in a sphere of 15 atoms' volume. So small a cell can't hold a shallow, hydrogen-like state. A state with no unpaired electron is spin-restricted. Each method has its own state of each charge, which is the lowest that it found, except that one with a spread carrier has to be 0.7 eV lower to count, and one with a carrier trapped elsewhere 0.5 eV. Charges that weren't tried can be lower, as the film itself can trap further carriers. A bond is any contact within 0.45 Å of the covalent radii's sum that no third atom bridges at over 80°. Formation energies have the Fermi level at the method's own valence edge, and exchange atoms with bcc W and bcc Ta. They leave out what the glass itself gained, where undoing the defect shows a gain. If the W held all the change, its formal valence would be the charge plus 5. An atom's spin or share is that in its Voronoi cell.", "charges_tried": ["+1", "0", "−1", "−2"], "site": "6 of 6", "place_angstrom": [6.67, 10.31, 7.66], "bonds_of_the_Ta_that_was_there_in_r2scan": "O at 1.88, O at 1.89, O at 1.92, O at 1.97, O at 2.12, O at 2.13 Å", "the_host_cells_atoms_by_number_of_bonds_in_r2scan": {"O": {"2": 54, "3": 21}, "Ta": {"4": 1, "5": 9, "6": 18, "7": 2}}, "structure_before_relaxing_made_from_the_r2scan_host": {"lattice_angstrom": [[11.771, -0.259, -0.158], [-0.258, 11.714, 0.072], [-0.147, 0.063, 10.835]], "positions_angstrom": {"O1": [6.88, 5.65, 2.78], "O2": [3.8, 0.93, 8.19], "O3": [10.75, 1.14, 3.87], "O4": [6.19, 8.53, 7.12], "O5": [8.62, 11.17, 3.33], "O6": [0.07, 5.25, 7.31], "O7": [11.25, 5.93, 4.68], "O8": [5.7, 2.17, 9.89], "O9": [7.59, 6.25, 7.73], "O10": [4.79, 5.9, 7.98], "O11": [0.36, 3.97, 9.86], "O12": [8.88, 4.71, 0.42], "O13": [8.34, 9.63, 6.53], "O14": [4.68, 4.22, 3.54], "O15": [10.03, 8.7, 3.91], "O16": [6.92, 3.32, 1.42], "O17": [3.72, 3.0, 0.75], "O18": [0.02, 7.33, 10.18], "O19": [7.99, 8.76, 2.0], "O20": [2.47, 4.02, 6.28], "O21": [2.38, 10.32, 9.46], "O22": [5.54, 10.63, 3.24], "O23": [1.29, 1.76, 7.26], "O24": [2.24, 11.01, 6.67], "O25": [1.93, 5.25, 3.95], "O26": [4.18, 1.75, 5.39], "O27": [5.2, 10.63, 8.81], "O28": [0.22, 9.36, 5.98], "O29": [8.71, 3.28, 3.51], "O30": [5.91, 9.42, 0.52], "O31": [2.63, 3.12, 8.89], "O32": [11.24, 0.87, 9.79], "O33": [4.19, 6.58, 5.5], "O34": [7.0, 7.18, 4.82], "O35": [10.67, 11.43, 1.7], "O36": [6.95, 1.12, 4.34], "O37": [3.32, 9.97, 1.47], "O38": [2.08, 2.46, 3.25], "O39": [4.24, 0.28, 0.14], "O40": [1.94, 1.11, 10.06], "O41": [7.75, 3.27, 7.35], "O42": [1.88, 0.48, 1.67], "O43": [-0.07, 3.37, 5.35], "O44": [5.27, 11.01, 6.23], "O45": [9.28, 1.61, 5.73], "O46": [8.77, 1.92, 9.84], "O47": [9.37, 9.86, 0.3], "O48": [9.12, 7.62, 10.1], "O49": [10.74, 8.2, 1.55], "O50": [4.25, 6.86, 3.08], "O51": [7.81, 0.35, 7.66], "O52": [9.7, 5.87, 2.59], "O53": [6.9, 6.97, 10.6], "O54": [10.74, 9.3, 8.57], "O55": [1.86, 6.74, 6.01], "O56": [1.03, 7.52, 3.08], "O57": [8.87, 1.57, 1.63], "O58": [0.51, 10.06, 0.28], "O59": [6.21, 4.84, 5.71], "O60": [0.43, 10.75, 3.52], "O61": [9.99, 5.4, 8.98], "O62": [2.64, 8.86, 4.65], "O63": [4.86, 3.24, 7.58], "O64": [4.79, 1.31, 2.74], "O65": [1.16, 0.84, 4.98], "O66": [9.68, 7.58, 6.49], "O67": [11.65, 2.16, 1.5], "O68": [6.76, 0.35, 0.83], "O69": [10.55, 11.29, 6.5], "O70": [6.91, 4.48, 9.39], "O71": [3.49, 8.67, 7.61], "O72": [2.02, 6.32, 8.67], "O73": [3.15, 11.3, 4.21], "O74": [10.78, 2.15, 7.67], "O75": [7.52, 9.66, 9.23], "Ta76": [7.51, 8.73, 10.9], "Ta77": [8.28, 4.61, 2.24], "Ta78": [7.33, 2.0, 0.21], "Ta79": [5.55, 5.86, 4.2], "Ta80": [9.51, 9.79, 2.37], "Ta81": [8.82, 1.89, 7.7], "Ta82": [0.74, 2.27, 9.05], "Ta83": [7.74, 7.66, 6.42], "Ta84": [3.79, 2.84, 2.63], "Ta85": [1.61, 10.39, 4.97], "Ta86": [8.26, 5.8, 9.72], "Ta87": [5.14, 0.19, 4.53], "Ta88": [2.67, 7.04, 4.08], "Ta89": [10.46, 1.18, 0.57], "Ta90": [0.7, 1.01, 3.05], "Ta91": [11.39, 1.3, 5.82], "Ta92": [3.27, 2.45, 6.86], "Ta93": [0.82, 4.99, 5.5], "Ta94": [3.26, 6.86, 7.36], "Ta95": [0.15, 5.69, 9.08], "Ta96": [8.71, 1.35, 3.82], "Ta97": [3.45, 10.6, 8.03], "Ta98": [10.39, 9.36, 6.75], "Ta99": [3.81, 2.0, 9.96], "Ta100": [5.1, 10.8, 1.44], "Ta101": [10.8, 8.6, 10.43], "Ta102": [10.94, 7.14, 3.25], "Ta103": [6.14, 4.61, 7.6], "Ta104": [2.13, 10.98, 0.42], "W105": [6.67, 10.31, 7.66]}}, "gap_in_hse06_ev": 4.88, "gap_in_r2scan_ev": 3.79, "levels": [{"charges": "+1/0", "above_valence_edge_in_hse06_ev": 3.72, "below_conduction_edge_in_hse06_ev": 1.16, "above_valence_edge_in_r2scan_ev": 3.13}, {"charges": "0/−1", "above_valence_edge_in_hse06_ev": 4.22, "below_conduction_edge_in_hse06_ev": 0.66, "above_valence_edge_in_r2scan_ev": 3.49}, {"charges": "−1/−2", "above_valence_edge_in_hse06_ev": 4.76, "below_conduction_edge_in_hse06_ev": 0.12, "above_valence_edge_in_r2scan_ev": 3.85}], "vertical_levels": [{"from_charge": "+1", "to_charge": "0", "above_valence_edge_in_hse06_ev": 4.75, "below_conduction_edge_in_hse06_ev": 0.12}, {"from_charge": "0", "to_charge": "+1", "above_valence_edge_in_hse06_ev": 2.73, "below_conduction_edge_in_hse06_ev": 2.15}, {"from_charge": "−1", "to_charge": "0", "above_valence_edge_in_hse06_ev": 3.39, "below_conduction_edge_in_hse06_ev": 1.49}, {"from_charge": "−2", "to_charge": "−1", "above_valence_edge_in_hse06_ev": 3.72, "below_conduction_edge_in_hse06_ev": 1.16}], "u_by_charge_in_hse06_ev": {"0": 0.49, "−1": 0.54}, "states_in_hse06": [{"charge": "+1", "unpaired_electrons": 0, "lowest_of_the_charges_tried_at_fermi_levels": "below 3.72 eV", "formation_energy_in_r2scan_ev": 0.51, "correction_included_in_hse06_ev": 0.05, "bonds_of_the_added_W": "O at 1.77, O at 1.84, O at 1.84, O at 1.91, O at 1.95, O at 2.10 Å", "other_minima": [{"uncorrected_energy_over_this_in_hse06_ev": 0.11, "unpaired_electrons": 0}], "unpaired_electrons_tried_in_either_method": [0], "starts": {"HSE06": 2, "r²SCAN": 6}, "largest_force_ev_per_angstrom": 0.007, "relaxed_positions_of_atoms_that_moved_over_0.15_angstrom": {"O12": [8.9, 4.88, 0.43], "O21": [2.61, 10.23, 9.57], "O22": [5.31, 10.59, 3.41], "O24": [1.52, 10.77, 7.11], "O27": [5.16, 10.69, 8.33], "O28": [0.18, 9.18, 5.75], "O29": [8.86, 3.26, 3.43], "O35": [10.74, 11.33, 1.8], "O36": [6.95, 1.29, 4.19], "O44": [6.17, 11.2, 6.02], "O48": [9.05, 7.74, 10.04], "O51": [8.04, 0.22, 7.83], "O58": [0.47, 10.11, 0.14], "O60": [0.79, 10.76, 3.52], "O64": [4.56, 1.08, 2.87], "O66": [9.68, 7.55, 6.33], "O68": [6.67, 0.39, 1.04], "O73": [3.53, 11.03, 5.64], "O75": [7.36, 9.74, 9.24], "Ta85": [1.6, 10.35, 5.17], "Ta87": [5.26, 0.23, 4.67], "Ta97": [3.19, 10.61, 7.9], "Ta100": [5.0, 10.84, 1.56]}}, {"charge": "0", "unpaired_electrons": 1, "carriers": "on or beside the defect", "lowest_of_the_charges_tried_at_fermi_levels": "above 3.72 eV and below 4.22 eV", "formation_energy_in_r2scan_ev": 3.63, "bonds_of_the_added_W": "O at 1.83, O at 1.85, O at 1.90, O at 1.94, O at 2.10, O at 2.17 Å", "atoms_with_most_spin": [{"atom": "W105", "spin": 0.68}], "unpaired_electrons_tried_in_either_method": [1], "starts": {"HSE06": 1, "r²SCAN": 9}, "largest_force_ev_per_angstrom": 0.038}, {"charge": "−1", "unpaired_electrons": 2, "carriers": "on or beside the defect", "lowest_of_the_charges_tried_at_fermi_levels": "above 4.22 eV and below 4.76 eV", "formation_energy_in_r2scan_ev": 7.12, "correction_included_in_hse06_ev": 0.06, "bonds_of_the_added_W": "O at 1.87, O at 1.93, O at 1.94, O at 1.97, O at 2.14, O at 2.18 Å", "atoms_with_most_spin": [{"atom": "W105", "spin": 1.29}, {"atom": "Ta81", "spin": 0.12, "from_the_added_atom_angstrom": 3.8, "bonds": "O at 1.79, O at 1.82, O at 1.99, O at 2.04, O at 2.19 Å"}], "other_minima": [{"uncorrected_energy_over_this_in_hse06_ev": 0.12, "unpaired_electrons": 0}], "unpaired_electrons_tried_in_either_method": [0, 2], "starts": {"HSE06": 2, "r²SCAN": 12}, "largest_force_ev_per_angstrom": 0.037}, {"charge": "−2", "unpaired_electrons": 1, "carriers": "on or beside the defect", "lowest_of_the_charges_tried_at_fermi_levels": "above 4.76 eV", "formation_energy_in_r2scan_ev": 10.97, "correction_included_in_hse06_ev": 0.24, "bonds_of_the_added_W": "O at 1.89, O at 1.92, O at 1.97, O at 1.99, O at 2.19, O at 2.41 Å", "atoms_with_most_spin": [{"atom": "W105", "spin": 0.62}], "other_minima": [{"uncorrected_energy_over_this_in_hse06_ev": 0.07, "unpaired_electrons": 3, "carriers": "some trapped elsewhere in the film"}, {"uncorrected_energy_over_this_in_hse06_ev": 0.07, "unpaired_electrons": 1, "carriers": "some trapped elsewhere in the film"}], "unpaired_electrons_tried_in_either_method": [1, 3], "starts": {"HSE06": 3, "r²SCAN": 13}, "largest_force_ev_per_angstrom": 0.024, "relaxed_positions_of_atoms_that_moved_over_0.15_angstrom": {"O4": [6.18, 8.55, 7.3], "O21": [2.56, 10.41, 9.4], "O22": [5.41, 10.71, 3.08], "O27": [5.19, 10.72, 9.27], "O30": [5.96, 9.17, 0.67], "O34": [6.91, 7.31, 4.87], "O37": [3.34, 9.87, 1.28], "O39": [4.2, 0.37, 0.26], "O51": [7.62, 0.39, 7.67], "O64": [4.77, 1.54, 2.87], "Ta84": [3.72, 2.99, 2.63], "Ta97": [3.78, 10.66, 7.89], "Ta100": [5.1, 10.66, 1.27], "Ta104": [2.16, 10.92, 0.24], "W105": [6.39, 10.38, 7.85]}}]}